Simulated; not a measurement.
{"formula": "Tl3InO3", "space_group": "P2_1/m", "property": "refractive index and optical absorption", "method": {"name": "r²SCAN+rVV10 by independent particles, moved to HSE06's gap, without excitons, local fields, phonons or spin–orbit coupling", "program": "dft", "known_error": "In our tests on 54 crystals with direct gaps over 1.2 eV, it missed the refractive index measured below the gap by 3% on average, while Abbe numbers were about a quarter too high, and absorption near the edge was often only half the measured."}, "notes": ["Local fields would lower the index and the absorption most for light polarised perpendicular to its chains. If p, d or f levels of Tl form a band edge, spin–orbit coupling mixes them, which can brighten a weak or forbidden transition, though not one that parity forbids, and can shrink the spread between polarisations.", "The onsets share the error of HSE06's gap. In our tests on 150 semiconductors to which it gave 1 to 4 eV, HSE06 missed the measured gap by 0.3 eV on average, and was up to about 1 eV too narrow in ionic ones.", "Coordinates of k are in the reciprocal axes of the conventional cell.", "The remaining notes are on the crystal's structure and ground state.", "The gap of an oxide of Zn, Cd, In or tetravalent Sn in r²SCAN+rVV10 is often half the real one.", "With spin–orbit coupling a gap in r²SCAN+rVV10 is usually too narrow, so it needn't be nearer the real one than the gap without."], "caution": "Some of these results are doubtful; see the notes after them.", "values": {"refractive_index_at_long_wavelengths": 2.77, "electronic_permittivity": 7.7, "refractive_index_at_589_nm": 3.33, "refractive_index_at_589_nm_by_polarisation": {"at 42° from a": 3.07, "at 43° from c": 3.29, "along b": 3.64}, "birefringence_at_long_wavelengths": 0.213, "birefringence_at_589_nm": 0.564, "abbe_number": null, "onset_of_direct_absorption_at_1_per_μm_eV": 2.01, "onset_above_band_gap_eV": 0.62, "onset_of_direct_absorption_at_10_per_μm_eV": 2.38, "direct_absorption_at_589_nm_per_μm": 1.6, "efficiency_of_an_ideal_solar_cell_0.5_μm_thick_by_direct_absorption_percent": 13.9}, "structure": {"cell": {"a": 7.548, "b": 3.365, "c": 10.286, "beta": 91.41}, "sites": [["Tl", "2e", 0.1193, 0.25, 0.3588], ["Tl", "2e", 0.6237, 0.25, 0.8693], ["Tl", "2e", 0.6528, 0.25, 0.3566], ["In", "2e", 0.1186, 0.25, 0.894], ["O", "2e", 0.1112, 0.25, 0.6857], ["O", "2e", 0.0797, 0.25, 0.1045], ["O", "2e", 0.6926, 0.25, 0.0969]], "relaxed_in": "r²SCAN+rVV10", "starting_structure": "a calculated one from the Alexandria database"}, "ground_state": {"method": "r²SCAN+rVV10", "program": "dft", "energy_above_hull_meV_per_atom": 0, "magnetic_order": "none"}, "notes_on_the_results": {"notes": ["Every transition is moved up by 0.38 eV, which makes the least direct gap 1.96 eV, as in HSE06. The band gap in HSE06 is 1.39 eV, and without phonons nothing is absorbed between the two.", "The transition across r²SCAN+rVV10's least direct gap, at a point near k = (0, 0.48, 0), is weak: its Kane energy 2|p|²/m is 0.76 eV, as a mean over polarisations. That is summed over the 2 transitions within about 0.03 eV of the lowest. The first transition at that point whose mean Kane energy is 1 eV or more lies 0.44 eV higher.", "Some polarisation reaches 1 per μm at 1.98 eV, and at 2.12 eV all of them do, a spread of 0.13 eV. The first polarisation lies along b and the last at 27° from c, 90° apart.", "Up to 9 eV, the mean ε₂, smoothed by 0.1 eV, has a peak of 9.6 at 3.7 eV.", "Light of 589 nm lies above the direct gap, so the index there is the real part of a complex one, which we haven't tested and which can change fast with the wavelength. The mean index rises by 0.4109 from 656 to 486 nm, for an Abbe number of 5.7, which doesn't count, since the crystal absorbs at or near those wavelengths.", "The mean indices, the absorption, its onsets and the efficiency are from n and k averaged over the three principal polarisations, whose permittivities are the eigenvalues of the complex tensor. The electronic permittivity is the mean of those eigenvalues in the static limit, and so needn't be the mean index squared. At 589 nm the three polarisations have indices of 3.07, 3.29 and 3.64, and coefficients 4πk/λ of 1.1, 1.7 and 2.1 per μm. The onsets that are given for single polarisations are for linear ones, which needn't be these. Where the polarisations differ much, a real film or powder can be far from their mean, depending on its grains' size and orientation.", "Sunlight (AM1.5G) offers 33.1 mA/cm² above the band gap of 1.39 eV, of which a film 500 nm thick on a mirror, with no reflection at its front, absorbs 14.0 by direct transitions. With only the radiative loss of a perfect absorber with that gap, a film's efficiency would be 13.9%. With so indirect a gap a real film also absorbs with a phonon's help, as silicon does, and could be far more efficient.", "Spin–orbit coupling, which is left out, narrows the least direct gap by 0.10 eV, and may move the onsets by as much.", "The remaining notes are on the crystal's structure and ground state.", "The crystal's relaxation moved far from the starting structure."]}, "run_times": {"this_property": ["HSE06 single point with band energies, 2 runs (14 atoms): 13 s (18 k-points, bands at 3 k-points) and 40 s (72 k-points, bands at 5 k-points) on 16 vCPUs (Intel Xeon).", "HSE06 single point with band energies, 2 runs (14 atoms): 14 s (18 k-points, bands at 2 k-points) and 83 s (72 k-points, bands at 3 k-points) on 16 vCPUs (Intel Xeon).", "r²SCAN+rVV10 single point with independent-particle optics (14 atoms, 72 k-points, 122 bands, k·p interpolation between the k-points): 1.9 min on 4 vCPUs (Intel Xeon).", "r²SCAN+rVV10 single point with independent-particle optics (14 atoms, 72 k-points, 1 k-point for the optics, 23 empty bands): 60 s on 4 vCPUs (Intel Xeon).", "Together these used 52 vCPU-minutes.", "Of these, the runs added for an absorption spectrum (methods run: r²SCAN+rVV10) used 12 vCPU-minutes.", "A calculation may also rest on runs that weren't added for it."]}}